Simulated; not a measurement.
{"formula": "Ti2Nb10InSn3", "space_group": "Pmmm", "property": "Bader charges", "method": {"name": "r²SCAN, with Bader's analysis of the density", "program": "our DFT code", "known_error": "In our tests on over 100 crystals, our DFT code's and VASP's mean charges of an element differed by 0.01 e in the median, and by about 0.3 e at most, in perchlorates, where our DFT code's match a calculation with all the electrons."}, "notes": ["Sites are numbered by element in the order of the structure's list, and are given only where an element's atoms differ by 0.05 e or more.", "A Bader charge is not an oxidation state: in a salt it's usually smaller, and in an alloy it also counts how the atoms share the space.", "Our own script averages the atoms' charges, and gives any maximum of the density on a bond between two like atoms of a non-metal or metalloid to those atoms.", "Electrons between the atoms, as in an electride, count as an atom's unless the density has a maximum there.", "The values leave out spin–orbit coupling.", "The remaining notes are on the crystal's structure and ground state.", "r²SCAN can give a metal moments that are too large, or that the real one lacks, and can choose the wrong order."], "values": {"mean_charges_e": {"Ti": 0.82, "Nb": 0.26, "In": -1.06, "Sn": -1.05}, "charges_of_unlike_sites_e": {"Nb1": 0.35, "Nb2": 0.12, "Nb3": 0.34, "Nb4": 0.23, "Sn1": -0.98, "Sn2": -1.09}, "mean_basin_volumes_Å3": {"Ti": 13.3, "Nb": 17.9, "In": 22.6, "Sn": 22.9}}, "structure": {"cell": {"a": 5.331, "b": 5.268, "c": 10.572}, "sites": [["Ti", "2i", 0.2489, 0, 0], ["Nb", "2j", 0.2448, 0, 0.5], ["Nb", "2r", 0, 0.5, 0.1216], ["Nb", "2r", 0, 0.5, 0.3737], ["Nb", "4v", 0.5, 0.2475, 0.2497], ["In", "1f", 0.5, 0.5, 0], ["Sn", "1h", 0.5, 0.5, 0.5], ["Sn", "2q", 0, 0, 0.2482]], "relaxed_in": "r²SCAN", "starting_structure": "a calculated one, made by putting other elements into a structure from the Materials Project or the Crystallography Open Database and relaxing it with the learned potential PET-OMat"}, "ground_state": {"method": "r²SCAN", "program": "our DFT code", "energy_above_hull_meV_per_atom": 27, "magnetic_order": "antiferromagnetic"}, "run_times": {"this_property": ["Our DFT code, r²SCAN single point with Bader charges (32 atoms, 160 k-points, spin-polarised): 3.0 min on 16 vCPUs (AMD EPYC)."]}}